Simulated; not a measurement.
{"formula": "AuAlSe2", "space_group": "Ibam", "property": "point defect", "of": {"defect": "Ni on Al's site"}, "method": {"name": "HSE06 supercell at one k-point, with the atoms held where r²SCAN+rVV10 left them after a search in PBEsol, and corrected for its size", "program": "VASP 6.6.1, with our DFT code for the band gap and the permittivities, and pydefect 0.10.1 for the correction", "known_error": "Twelve levels of V to Ni in five semiconductors, none an oxide or halide, lay 0.2 eV too near the valence band on average and up to 0.75."}, "notes": ["Charges from +1 to −3 were calculated, in a supercell of 48 atoms whose images lie 11.3 Å apart. There, at one mean-value k-point, away from Γ, VASP relaxed 26 defect structures with PBEsol, and then, with r²SCAN+rVV10, the best at each charge that the defect held. A relaxation stops, often at its first step in the second functional, once it is predicted to gain under 4 meV more in the first or 8 meV in the second, and that gain is counted. One that runs out of steps may have up to 50 meV left. The size correction (after Kumagai and Oba) uses a static permittivity of 5.9 to 9.5 by axis.", "Only the nearest neighbours are listed, so longer bonds may be left out.", "The remaining notes are on the crystal's structure and ground state.", "The gap in r²SCAN+rVV10 is typically 20 to 30% too narrow, by our tests.", "With spin–orbit coupling a gap in r²SCAN+rVV10 is usually too narrow, so it needn't be nearer the real one than the gap without."], "caution": "Some of these results are doubtful; see the notes after them.", "structure": {"cell": {"a": 6.598, "b": 9.407, "c": 6.189}, "sites": [["Au", "4c", 0, 0, 0], ["Al", "4b", 0.5, 0, 0.25], ["Se", "8j", 0.1911, 0.3551, 0]], "relaxed_in": "r²SCAN+rVV10", "starting_structure": "a guess, made by putting other elements into another crystal's structure, and relaxing or resizing it with learned potentials"}, "values": {"host_band_gap_eV": 2.03, "stable_charges": [0, -1, -2], "further_charges_may_be_stable": true, "transition_levels": [{"charges": "0/-1", "above_valence_band_eV": null, "below_conduction_band_eV": null}, {"charges": "-1/-2", "above_valence_band_eV": 1.91, "below_conduction_band_eV": 0.13}]}, "ground_state": {"method": "r²SCAN+rVV10", "program": "our DFT code", "energy_above_hull_meV_per_atom": 1, "magnetic_order": "none"}, "notes_on_the_results": {"notes": ["VASP then ran HSE06 on three of the defect's structures and on the perfect cell, with the atoms held. Those are the states that were stable in r²SCAN or might become so, with any other spin that lay lowest in PBEsol but that neither of the two could hold, and the hybrid hasn't tested any other charge. The valence-band top is the perfect cell's highest level, moved by r²SCAN's step from its k-point to the true top, and the gap of 2.0 eV is HSE06's by our DFT code. These values leave out spin–orbit coupling, which narrows the ground state's gap by 0.13 eV.", "As the Fermi level rises through the gap, the defect's charge goes from 0 to −1, then −2. (0/−1) isn't settled: at a charge of 0, a further hole may well be held like the one before it, but this method can't show by how much. (−1/−2) lies 1.91 eV above the valence-band top and 0.13 eV below the conduction-band bottom. It isn't known whether the defect can turn positive.", "Counting from the valence-band top, the study from r²SCAN+rVV10's energies, in the same gap, has (0/−1) at 0.01 eV; (−1/−2) at 1.82 eV.", "At a charge of −1, with two unpaired electrons and 82% of the atoms' spin on one Ni, it has 4 Se at 2.40 to 2.48 Å, where Al had 4 Se at 2.42 Å, and lies 0.4 Å off the site. At a charge of −2, with one unpaired electron and 94% of the atoms' spin on one Ni, it has 4 Se at 2.39 to 2.72 Å, 1 Au at 2.83 Å and 1 Al at 2.86 Å, where Al had 4 Se at 2.42 Å, and lies 0.6 Å off the site.", "Where Ni has a partly filled d or f shell, its levels are less sure, since its structures and spins come from semilocal functionals, and a hybrid too can misplace such a shell. That near the conduction-band bottom, and at so high a charge, (−1/−2) may not lie in the gap at all, given the error of the correction for the cell's size.", "These further numbers aren't settled. By HSE06's own states, at 0, −1 and −2, (0/−1) lies 0.33 eV inside the valence band.", "In r²SCAN another spin lay about as low at a charge of 0. The hybrid may not have been run with that spin, so such a charge may be more stable than it seems here.", "The remaining notes are on the crystal's structure and ground state.", "Only estimates put some other structures of this formula higher, so one may still be lower. They rest partly on a stored DFT result in our DFT code's r²SCAN+D4, shifted by a fit to the scale of our DFT code's r²SCAN+rVV10, and partly on a structure that a learned potential relaxed, and DFT didn't."]}, "run_times": {"this_property": ["Our DFT code, r²SCAN single point, 2 runs (8 atoms): 5 s (48 k-points) and 9 s (192 k-points) on 4 vCPUs (AMD EPYC).", "Our DFT code, r²SCAN single point with band energies, 5 runs (8 atoms, 48 k-points): from 5 s (bands at 7 k-points) to 16 s (bands at 76 k-points) on 4 vCPUs (AMD EPYC), summing to 38 s.", "Our DFT code, HSE06 single point with band energies (8 atoms, 48 k-points, bands at 2 k-points): 20 s on 16 vCPUs (AMD EPYC).", "Our DFT code, r²SCAN single point with band energies (8 atoms, 5×5×5 k-mesh, bands at 4 k-points): 9 s on 4 vCPUs (Intel Xeon).", "Our DFT code, r²SCAN DFPT Γ-point phonons, permittivity and Born charges with their ground state (8 atoms, 72 k-points, further k-points of its own for the field's response): 40 s on 16 vCPUs (Intel Xeon).", "pydefect, finite-size charge corrections, 29 runs: 2 to 4 s each on 4 vCPUs, summing to 94 s.", "Its runs, timed or not, include those on the perfect crystal, and the semilocal search for the defect's structures."]}}